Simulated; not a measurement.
{"formula": "Na3Ni2FeO6", "space_group": "C2/m", "property": "magnetic ordering temperature, exchange couplings and magnons", "method": {"name": "r²SCAN+U (U = 2.4 eV on Ni and 2.5 eV on Fe) fit to collinear orders' energies, with a classical Monte Carlo", "program": "Our DFT code and UppASD 6.0.2", "known_error": "On oxides and fluorides with a U it was mostly too low, and came within a quarter of the measured ordering temperature for 7 of 9 in our first test but only 1 of 11 in a second, where it gave 0.1 to 2 times the measured one, and it was far too high for a ferromagnetic iodide."}, "notes": ["These values belong to the calculated collinear order, which may well not be the real one, and another order would have others.", "The couplings are from the energies of collinear orders, with the relaxed crystal held. 25 runs were made, in cells of up to 24 atoms. The k-meshes have 80 to 180 points.", "The model leaves out anisotropy, which can hold a collinear order against a small gain.", "The Curie–Weiss temperature is much rougher than an ordering temperature, and can have the wrong sign where couplings compete.", "A coupling's neighbours are the number of such pairs that an atom of its first site has, on average.", "With a U the couplings and magnons may still be too strong. Classical spins order too low, which can hide that in the temperature.", "The remaining notes are on the crystal's structure and ground state.", "In our tests on oxides, the gap in r²SCAN with a U missed measured ones by 0.5 eV on average, and was about as often too wide as too narrow.", "r²SCAN+U can choose the wrong magnetic order, or give one to a crystal that really has none."], "caution": "Some of these results are doubtful; see the notes after them.", "values": {"neel_temperature_K": null, "mean_field_temperature_K": null, "curie_weiss_temperature_K": -17, "model_keeps_the_order": false, "magnon_bandwidth_meV": null, "mean_spins_with_what_they_induce_μB": {"Ni": 1.0, "Fe": 5.0}, "chief_couplings": [{"pair": "Ni–Fe", "distance_Å": 2.89, "neighbours": 1, "spins": "opposed", "J_meV": -14.7}, {"pair": "Ni–Fe", "distance_Å": 3.02, "neighbours": 2, "spins": "parallel", "J_meV": 3.7}, {"pair": "Ni–Fe", "distance_Å": 5.78, "neighbours": 1, "spins": "opposed", "J_meV": 3.5}, {"pair": "Ni–Ni", "distance_Å": 2.89, "neighbours": 1, "spins": "parallel", "J_meV": 1.8}, {"pair": "Ni–Ni", "distance_Å": 3.02, "neighbours": 2, "spins": "opposed", "J_meV": -2.1}, {"pair": "Ni–Ni", "distance_Å": 5.31, "neighbours": 2, "spins": "parallel", "J_meV": -0.19}, {"pair": "Ni–Ni", "distance_Å": 5.51, "neighbours": 2, "spins": "parallel", "J_meV": -0.1}, {"pair": "Ni–Ni", "distance_Å": 5.78, "neighbours": 1, "spins": "parallel", "J_meV": 1.2}, {"pair": "Fe–Fe", "distance_Å": 5.08, "neighbours": 4, "spins": "opposed", "J_meV": -0.28}, {"pair": "Fe–Fe", "distance_Å": 5.61, "neighbours": 2, "spins": "opposed", "J_meV": -0.19}]}, "structure": {"cell": {"a": 5.307, "b": 8.674, "c": 5.611, "beta": 110.15}, "sites": [["Na", "2a", 0, 0, 0], ["Na", "4g", 0, 0.3323, 0], ["Ni", "4h", 0, 0.1668, 0.5], ["Fe", "2d", 0, 0.5, 0.5], ["O", "4i", 0.2176, 0, 0.6927], ["O", "8j", 0.219, 0.3269, 0.7031]], "relaxed_in": "r²SCAN+U (U = 2.4 eV on Ni and 2.5 eV on Fe)", "starting_structure": "a calculated one from the Alexandria database"}, "ground_state": {"method": "r²SCAN+U", "program": "our DFT code", "energy_above_hull_meV_per_atom": 11, "magnetic_order": "antiferromagnetic"}, "repeats": [{"of": "a fit to the energies of spin orders", "report": ["Where the record gives no value, any figure that this repeat has for it isn't a value either.", "Exchange couplings from the energies of collinear orders, by VASP with r²SCAN+U, with the relaxed crystal held. 25 runs were made, in cells of up to 24 atoms. The k-meshes have 42 to 84 points.", "They are fitted to E = −Σ J e·e over pairs of unit vectors, so a positive J favours parallel spins. There are 16 couplings, out to 6.3 Å, which take in those of longer bonds. Of those, 7 are too small to tell from none, and taken as none. The fit has no separate term for 2 bonds within that reach, the shortest at 6.04 Å, so their couplings are either missing or taken in by others. The fit misses the energies by 0.08 meV per spin, over a range of 26. The spins are Ni 1.0 and Fe 5.0 μB, by the orders' net moments.", "The chief couplings in meV, each with the first atom's number of such neighbours and how their spins lie: Ni–Fe −14.5 (1 at 2.89 Å, opposed), +3.6 (2 at 3.02 Å, parallel), +3.1 (1 at 5.78 Å, opposed); Ni–Ni +1.5 (1 at 2.89 Å, parallel), −1.9 (2 at 3.02 Å, opposed), −0.18 (2 at 5.31 Å, parallel), −0.09 (2 at 5.51 Å, parallel), +1.0 (1 at 5.78 Å, parallel); Fe–Fe −0.28 (4 at 5.08 Å, opposed).", "All of one atom's couplings add up to: Ni +24.5, Fe +38.4 meV. In such a sum each counts as positive where it favours this order. In the model, parallel spins lie 18 meV per spin above this order, with the structure held. A ground state's lead needn't agree, since there parallel spins relax a structure of their own.", "Cooled in UppASD, the model ends in a spiral or canted state, 0.30 meV per spin below this order. That gain is 2.0% of the cooled state's energy. In that state the Ni–Fe pairs at 3.02 Å that are parallel in this order have a mean cosine of +0.84, and the Ni–Fe pairs at 5.78 Å that are opposed in this order have a mean cosine of −0.22.", "In a classical Monte Carlo (UppASD) the cooled state orders at 27 K, against 119 K in mean field. Since that state isn't the ground state's order, neither figure counts as a value. In one direction its order has next to no stiffness, since its layers are hardly coupled or since couplings cancel, and a lone layer of such spins never quite orders. So the Monte Carlo's figure is only an estimate: the temperature at which the order spreads across the finite sample that was simulated, or across one of its layers. The real temperature would depend on the anisotropy, which is left out. The Curie–Weiss temperature is −17 K for these classical spins."], "run_times": {"this_calculation": ["UppASD, classical Heisenberg Monte Carlo temperature scan with the model's ground state (6 spins and 36 couplings per cell, supercells of some thousands of spins): 72 s on 16 vCPUs (AMD EPYC)."]}}], "notes_on_the_results": {"notes": ["They are fitted to E = −Σ J e·e over pairs of unit vectors, so a positive J favours parallel spins. There are 16 couplings, out to 6.3 Å, which take in those of longer bonds. Of the couplings, 6 are too small to tell from none, and taken as none. The fit has no separate term for 2 bonds within that reach, the shortest at 6.04 Å, so their couplings are either missing or taken in by others. The fit misses the energies by 0.08 meV per spin, where those energies span 27 meV per spin.", "All of one atom's couplings add up to: Ni +25.1, Fe +38.7 meV. In such a sum each counts as positive where it favours this order. In the model, parallel spins lie 18 meV per spin above this order, with the structure held.", "Cooled in UppASD, the model ends in a spiral or canted state, 0.30 meV per spin below this order. That gain is 2.0% of the cooled state's energy. In that state the Ni–Fe pairs at 3.02 Å that are parallel in this order have a mean cosine of +0.80, and the Ni–Fe pairs at 5.78 Å that are opposed in this order have a mean cosine of −0.02.", "In a classical Monte Carlo (UppASD) the cooled state orders at 22 K, against 121 K in mean field. Since that state isn't the collinear order that was calculated, neither of its temperatures is given as a value. In one direction its order has next to no stiffness, since its layers or chains are hardly coupled or since couplings cancel, and a lone layer or chain of such spins never quite orders. So the Monte Carlo's figure is only an estimate: the temperature at which the order spreads across the finite sample that was simulated, or across one of its layers. Whether and where the real crystal orders would depend on its anisotropy and on quantum fluctuations, which are left out.", "With the same couplings, quantum spins that all had one S would have mean-field and Curie–Weiss temperatures (S + 1)/S times as large as these classical ones. But the model's moments differ in size, and if the real spins do too, no such factor holds."]}, "run_times": {"this_property": ["Our DFT code, r²SCAN+U single point, 22 runs (24 atoms, spin-polarised): from 7 s (80 k-points) to 54 s (90 k-points) on 16 vCPUs, summing to 4.8 min.", "Our DFT code, r²SCAN+U single point, 3 runs (12 atoms, 180 k-points, spin-polarised): 12 to 20 s each on 4 vCPUs (AMD EPYC), summing to 46 s.", "UppASD, classical Heisenberg Monte Carlo temperature scan with the model's ground state (6 spins and 38 couplings per cell, supercells of some thousands of spins): 48 s on 16 vCPUs (Intel Xeon).", "Together these used 93 vCPU-minutes."]}}